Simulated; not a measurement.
{"material": "amorphous Zr₇₆Ga₁₇Nb₇ oxide", "family": "optical oxide films and glasses", "design": {"base": "Zr", "second": "Ga", "second_percent": 17, "third": "Nb", "third_percent": 7, "fourth": null, "fourth_percent": 0}, "nominal_atomic_percent": {"Ga": 5.76, "Nb": 2.37, "O": 66.1, "Zr": 25.76}, "method": "One cell of this glass, which learned potentials quenched from the melt and DFT then relaxed. One cell's values scatter about the glass's. Springs kept the hot anions from pairing. So fast a quench leaves more disorder than a real glass has, and the composition may really crystallise or unmix. VASP then calculated the cells in r²SCAN+rVV10 at one k-point, without spin. A cell counts as relaxed if no force is over 0.15 eV/Å. A learned potential proposes how the ions follow a strain or a field, and directions in which it slides are pinned. That can leave one cell's modulus a fifth too high. The moduli are Voigt's averages, an upper bound. Neighbours are counted within 1.32 times the cation's usual distance to its three nearest anions, and their means are over the cations. The mean bond length averages each kind of bond's median. The formation energy is from the elements' crystals and molecules, whose runs had their own cutoff and k-meshes, with no correction. The electrons' responses are plain r²SCAN's. The spectrum is of independent electrons on a finer mesh, with the empty bands raised by HSE06's shift. Tauc's line is fitted where α is 30,000 to 200,000 per cm, and no gap is given where it ends well below the cells' lowest transitions. The index is at 633 nm, from ε∞ in a finite field, with that spectrum's dispersion.", "check_against_measurements": {"summary": "Against measurements on dense films and bulk glasses of oxides and oxynitrides, this method's mean error, and its root-mean-square error in a change, were: density 1% low and 5% (45 cases); Young's modulus 18% low and 21% (29 cases); index 1% high and 3% (34 cases); dielectric constant κ 3% low and 37% (76 cases); Tauc gap 13% low and 23% (31 cases, and 1 with no value). Over amorphous materials of all sorts, they were 1% high and 2% for 50 bond lengths, and 1% high and 13% for 53 coordination numbers. No formation energy or thermal conductivity was compared.", "properties": {"density": {"bar": "met", "least_change_taken_as_resolved": "12%"}, "Young's modulus": {"bar": "missed, with an error in a change of 21% (23% among films), against a bar of 11% and 64% for predicting no change", "least_change_taken_as_resolved": "26%"}, "refractive index": {"bar": "missed, with an error in a change of 4.1% among films, against a bar of 3.5% and 19% for predicting no change", "least_change_taken_as_resolved": "7%"}, "dielectric constant κ": {"bar": "missed, with an error in a change of 37% (45% among films), against a bar of 15% and 90% for predicting no change", "least_change_taken_as_resolved": "57%"}, "Tauc gap": {"bar": "missed, with an error in a change of 23%, against a bar of 9% and 39% for predicting no change", "least_change_taken_as_resolved": "26%"}, "mean bond length": {"bar": "missed, with an error in a change of 2.7% among films, against a bar of 2% and 22% for predicting no change", "least_change_taken_as_resolved": "4%"}, "mean coordination number": {"bar": "missed, with an error in a change of 13% (15% among films), against a bar of 10% and 69% for predicting no change", "least_change_taken_as_resolved": "17%"}}}, "known_limit": "In the comparison with measurements, five of nine films with much La or Zr had a calculated κ of 1.6 to 1.8 times the measured one, though two of LaLuO₃ had a third too little. So a rise in κ that comes from adding either may not be real.", "atoms_in_the_cell": {"Ga": 5, "Nb": 3, "O": 65, "Zr": 25}, "density_g_per_cm3": 5.407, "youngs_modulus_gpa": 132.459, "mean_coordination": 6.121, "mean_bond_length_angstrom": 2.086, "formation_energy_ev_per_atom": -3.362, "static_dielectric_constant": 21.854, "refractive_index": 2.165, "tauc_gap_ev": 4.653, "bulk_modulus_gpa": 121.311, "shear_modulus_gpa": 50.249, "electronic_dielectric_constant": 4.524, "hse06_gap_between_levels_at_gamma_ev": 4.871, "failures": [], "structure_from_the_learned_potential": {"cubic_cell_side_angstrom": 10.669, "positions_angstrom": {"Ga": [[9.474, 4.504, 6.207], [7.402, 2.413, 4.485], [0.963, 3.24, 4.119], [5.739, 4.959, 9.76], [5.452, 7.913, 8.648]], "Nb": [[4.744, 7.788, 1.304], [2.51, 5.317, 8.848], [10.615, 4.028, 1.137]], "O": [[8.817, 2.687, 5.666], [7.112, 4.247, 0.169], [5.206, 8.636, 6.995], [7.117, 2.89, 2.726], [8.202, 6.592, 9.964], [2.597, 7.132, 4.971], [9.315, 2.692, 0.654], [8.192, 0.459, 1.977], [1.099, 7.427, 2.724], [1.497, 3.252, 0.058], [1.713, 10.616, 3.818], [3.79, 9.619, 4.883], [8.968, 10.378, 7.686], [1.68, 3.912, 8.053], [7.563, 1.574, 10.032], [0.163, 2.455, 2.553], [5.555, 6.2, 0.622], [3.917, 4.485, 9.839], [8.049, 5.57, 5.492], [4.477, 7.3, 3.156], [6.308, 0.876, 7.441], [3.829, 0.349, 7.196], [10.273, 7.392, 4.914], [7.028, 0.647, 4.758], [6.502, 8.634, 1.612], [2.3, 4.488, 4.702], [9.449, 10.415, 4.512], [3.331, 9.301, 1.524], [6.282, 8.836, 4.682], [2.963, 1.54, 9.258], [1.608, 4.569, 2.151], [10.261, 7.912, 10.567], [5.076, 2.914, 1.009], [5.36, 0.467, 10.024], [4.223, 1.334, 4.867], [8.89, 8.271, 2.786], [10.635, 8.021, 7.991], [5.572, 0.268, 2.481], [3.021, 6.71, 1.173], [6.929, 8.716, 9.418], [1.79, 9.335, 9.848], [3.973, 3.226, 6.864], [10.076, 4.477, 9.919], [7.237, 5.972, 2.989], [0.013, 5.635, 7.101], [6.248, 3.519, 8.435], [6.13, 3.44, 5.29], [1.288, 6.234, 9.933], [4.301, 4.584, 2.862], [5.77, 6.139, 8.331], [0.865, 0.472, 7.641], [3.033, 1.113, 1.169], [2.889, 2.429, 3.251], [4.374, 8.434, 10.066], [8.418, 4.808, 7.879], [2.769, 6.628, 7.587], [9.71, 5.465, 1.862], [5.026, 5.733, 5.631], [0.284, 0.832, 10.255], [10.26, 4.545, 4.455], [9.742, 2.35, 8.094], [8.883, 9.959, 10.341], [1.092, 9.261, 5.839], [0.908, 1.876, 5.486], [0.359, 9.762, 1.781]], "Zr": [[2.633, 6.068, 3.201], [0.209, 9.114, 3.815], [3.452, 10.453, 10.348], [10.099, 0.851, 1.418], [6.52, 4.899, 6.714], [1.458, 8.014, 0.797], [4.672, 2.006, 8.217], [4.054, 3.447, 4.849], [1.05, 7.24, 6.377], [6.227, 4.656, 2.042], [6.481, 1.493, 1.179], [5.445, 10.512, 5.843], [3.109, 3.199, 1.364], [10.55, 9.741, 9.09], [7.488, 9.754, 3.375], [4.591, 7.634, 5.239], [0.989, 2.22, 8.932], [9.806, 1.01, 6.313], [8.364, 3.364, 9.411], [9.089, 6.19, 3.718], [7.329, 10.603, 8.941], [2.249, 0.218, 5.901], [8.22, 8.149, 0.443], [9.923, 6.311, 9.014], [3.516, 0.365, 3.043]]}}, "structure_relaxed_by_dft": {"cubic_cell_side_angstrom": 10.663, "positions_angstrom": {"Ga": [[9.481, 4.496, 6.196], [7.403, 2.427, 4.471], [0.992, 3.231, 4.081], [5.751, 4.963, 9.76], [5.446, 7.915, 8.653]], "Nb": [[4.737, 7.795, 1.316], [2.499, 5.295, 8.87], [10.604, 4.011, 1.127]], "O": [[8.807, 2.683, 5.678], [7.114, 4.23, 0.178], [5.225, 8.649, 6.996], [7.13, 2.895, 2.708], [8.183, 6.575, 9.994], [2.599, 7.139, 4.975], [9.316, 2.66, 0.61], [8.171, 0.447, 1.97], [1.085, 7.403, 2.724], [1.511, 3.302, 0.036], [1.705, 10.604, 3.81], [3.778, 9.621, 4.895], [8.974, 10.359, 7.676], [1.678, 3.904, 8.035], [7.533, 1.57, 10.012], [0.149, 2.441, 2.517], [5.549, 6.199, 0.626], [3.923, 4.472, 9.843], [8.053, 5.563, 5.475], [4.471, 7.289, 3.166], [6.311, 0.885, 7.433], [3.827, 0.354, 7.197], [10.273, 7.382, 4.916], [7.036, 0.657, 4.754], [6.493, 8.622, 1.635], [2.301, 4.513, 4.719], [9.452, 10.407, 4.508], [3.343, 9.304, 1.54], [6.265, 8.85, 4.679], [2.965, 1.552, 9.263], [1.591, 4.558, 2.171], [10.242, 7.921, 10.539], [5.073, 2.919, 1.017], [5.345, 0.46, 10.01], [4.224, 1.343, 4.859], [8.896, 8.262, 2.778], [10.645, 8.009, 7.987], [5.559, 0.276, 2.479], [3.022, 6.704, 1.171], [6.933, 8.713, 9.428], [1.8, 9.309, 9.84], [3.978, 3.229, 6.873], [10.058, 4.477, 9.91], [7.241, 5.975, 2.98], [0.019, 5.624, 7.107], [6.25, 3.519, 8.425], [6.123, 3.454, 5.271], [1.267, 6.22, 9.95], [4.292, 4.58, 2.862], [5.768, 6.141, 8.322], [0.863, 0.472, 7.628], [3.011, 1.13, 1.177], [2.84, 2.442, 3.269], [4.366, 8.433, 10.073], [8.41, 4.816, 7.874], [2.769, 6.615, 7.621], [9.702, 5.455, 1.837], [5.018, 5.735, 5.636], [0.333, 0.817, 10.25], [10.26, 4.528, 4.432], [9.733, 2.34, 8.096], [8.889, 9.986, 10.348], [1.092, 9.247, 5.839], [0.904, 1.874, 5.477], [0.363, 9.734, 1.767]], "Zr": [[2.629, 6.066, 3.209], [0.215, 9.098, 3.808], [3.438, 10.455, 10.35], [10.084, 0.821, 1.389], [6.525, 4.904, 6.703], [1.436, 7.99, 0.786], [4.679, 2.007, 8.233], [4.04, 3.459, 4.87], [1.051, 7.228, 6.373], [6.218, 4.661, 2.042], [6.477, 1.493, 1.175], [5.444, 10.522, 5.837], [3.107, 3.209, 1.365], [10.553, 9.73, 9.074], [7.488, 9.749, 3.38], [4.588, 7.641, 5.243], [0.989, 2.218, 8.92], [9.799, 0.998, 6.289], [8.355, 3.351, 9.397], [9.1, 6.184, 3.695], [7.335, 10.594, 8.922], [2.247, 0.213, 5.903], [8.221, 8.152, 0.458], [9.897, 6.306, 9.004], [3.506, 0.377, 3.048]]}}, "run_times": ["melt and quench on the learned potential PET-MAD-S 1.6 (with VASP's single points, to correct its pressure), 6 runs (98 to 100 atoms): 3,429 to 5,875 s each on 4 vCPUs (AMD EPYC, Intel Xeon).", "r²SCAN+rVV10 relaxation in VASP, 6 runs (98 to 100 atoms): 515 to 1,462 s each on 16 vCPUs (AMD EPYC, Intel Xeon).", "r²SCAN response to a field in VASP, 4 runs (98 to 100 atoms): 1,174 to 1,523 s each on 16 vCPUs (AMD EPYC, Intel Xeon).", "r²SCAN+rVV10 force constants in VASP, 4 runs (98 to 100 atoms): 688 to 1,288 s each on 16 vCPUs (AMD EPYC, Intel Xeon).", "r²SCAN+rVV10 elastic constants in VASP, 6 runs (98 to 100 atoms): 1,266 to 1,871 s each on 16 vCPUs (AMD EPYC, Intel Xeon).", "HSE06 levels in VASP, 4 runs (98 to 100 atoms): 197 to 237 s each on 16 vCPUs (AMD EPYC, Intel Xeon).", "r²SCAN optical spectrum in VASP, 4 runs (98 to 100 atoms): 651 to 1,067 s each on 16 vCPUs (AMD EPYC, Intel Xeon)."]}